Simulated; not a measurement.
{"step": "Ti(CH3)Cl2* → Ti(CH3)Cl* + Cl*", "face": "γ-TiAl(110)", "about": "Part of a network of reactions for the thermal atomic layer deposition of TiAl on itself. The slab was cut from the crystal at rev-vdW-DF2's lattice (a = 2.808, c = 4.064 Å), and is 8.4 Å thick, with its lowest 57% of atoms held and Al outermost. Its indices are those of the usual four-atom cell, whose a is √2 times that one. In rev-vdW-DF2 it had the lowest surface energy, by only 1 to 3%, of 8 endings of 5 low-index faces that aren't polar, each in its smallest cell, at chemical potentials midway between those of the film's equilibria with its two neighbouring solids. In rev-vdW-DF2's tests of this slab with Cl, CO and an adatom, a finer k-mesh than the energies' moved an energy of adsorption by up to 0.02 eV (1.3%), a wider cell (where the site was the same) by 0.02 eV (1.4%), and more held layers by 0.09 eV (6.0%), where the percentages are of those energies' mean size. The film is taken to be this form of the crystal, though it may grow in another, or be amorphous. The clean slab has no moment in rev-vdW-DF2, but r²SCAN+rVV10 has a magnetic state that is 5 meV an atom lower, which isn't used.", "method": "Plane-wave PAW DFT in our DFT code. rev-vdW-DF2 made the structures and vibrations, from starts that learned potentials proposed, and r²SCAN+rVV10, optB88-vdW and RPBE are single points on those structures. optB88-vdW is close kin to rev-vdW-DF2, so their agreement shows little, and RPBE has no dispersion, so it binds large fragments too weakly. A star marks what is adsorbed. Each fragment is alone in its cell on a clean face, where a film that grows is crowded and rough. Energies are electronic, with no zero-point energy unless they say so. The slab is Al48Ti36, with its lowest 48 atoms held, in a cell of 1.37 nm² by 25 Å, with a dipole correction. Its k-mesh is 2×2 shifted for structures and 3×3 for energies, which are extrapolated from a Gaussian smearing of 0.2 eV. Each energy had a search for lower electronic states. rev-vdW-DF2's also tested for a magnet, and the other methods have spin only where it found one. Wavenumbers are with the slab held still, so by the reduced mass the stretch of a bond to one of its atoms is too low, by up to about half where that atom is much the lighter. Reactants and products are each at their lowest found, and apart, from runs that aren't among those timed here. Atoms count as bonded within 1.22 times the sum of their covalent radii plus 0.1 Å, and hollows of different stacking aren't told apart.", "search": "The learned potential PET-MAD began 18 scans and 40 guesses with the bonds half made, and refined the lowest, which it also tried at 24 other places. Another learned potential climbed from 32 copies of the lowest tops. DFT tried 2 of the lowest paths, and a lower one may exist. Moves between sites and conformers are taken to be faster than the step. One calculator jumped between all these structures, which is the likely cause of any warning on its trajectory's energy.", "known_errors": ["Against 15 barriers of small molecules on Ru, Rh, Ir and NiAl, derived from measurements (three are those of functionals that match molecular beams, one of them RPBE), the mean absolute error was 0.41 eV (46% of the mean size) in rev-vdW-DF2, 0.50 (55%) in r²SCAN+rVV10, 0.35 (39%) in optB88-vdW and 0.16 (18%) in RPBE. On average rev-vdW-DF2 put the 7 from the gas 0.56 eV (77%) too low, the 5 splittings on the surface 0.29 eV (31%) too low and the 3 recombinations 0.28 eV (22%) too high. In rev-vdW-DF2, 29 differences between them of over 0.2 eV (0.87 on average) were 58% off, and 86% had the right sign. So rev-vdW-DF2 missed our pass mark (0.2 eV and 25%, with differences under 50% off and 85% right in sign). RPBE met it. Trends between faces are barely tested. No measured case had a halogen, a precursor or a large ligand, or was on Mo or a silicide.", "In all 26 whole reactions that were checked against tabulated enthalpies (of metal halides, carbonyls and RuO₄), all four methods put the way from the gaseous precursor to the film too far uphill, by a mean 1.6 to 1.9 eV a molecule (47% to 57% of the mean size). Their spread doesn't show this error, and how it's shared among the steps is unknown.", "A random 162 steps were searched again on PET-MAD alone, about three times as hard and from another seed. In rev-vdW-DF2 its top was over 0.1 eV lower (about 14% of a typical barrier) in 24, and that much higher in 11. Only 10 of the lower ones were converged saddles that lead to the products, and those were at most 0.5 eV lower.", "As a test of the program alone, VASP made r²SCAN+rVV10 single points on the same structures for 1099 steps of smaller fragments without spin. Its barriers differed from our DFT code's by a mean 0.004 eV (0.6% of their mean size), and by at most 0.03."], "outcome": "In DFT a rough band between a minimum of the reactants and one of the products showed no saddle above both, so the top is the highest minimum on it.", "top_above_the_reactants_eV": {"rev-vdW-DF2": 0.39, "r²SCAN+rVV10": 0.45, "optB88-vdW": 0.39, "RPBE": 0.33, "range": "0.12 eV, 31% of their mean size (0.06 eV without RPBE)"}, "reaction_energy_eV": {"rev-vdW-DF2": 0.36, "r²SCAN+rVV10": 0.39, "optB88-vdW": 0.37, "RPBE": 0.28, "range": "0.11 eV, 31% of their mean size (0.03 eV without RPBE)", "signs": "agree"}, "rates": {"about": "By transition-state theory, at kT/h over the highest in free energy of the top and the two sides, with no tunnelling, diffusion or count of equivalent paths. Where two fragments meet, a constant is per site, and is to be multiplied by both coverages. The adsorbate's atoms vibrate harmonically on a rigid slab, with imaginary modes and those under 50 cm⁻¹ raised to that, which understates the entropy of what is loosely bound.", "°C": [200, 300, 400], "forward": {"rev-vdW-DF2_zero_point_change_to_the_top_eV": -0.02, "rev-vdW-DF2_prefactor_over_the_top_at_300_°C_per_s": "4.9e+13", "log10_rate_constant_per_s": {"rev-vdW-DF2": [9.6, 10.4, 11.0], "r²SCAN+rVV10": [9.0, 9.9, 10.6], "optB88-vdW": [9.7, 10.4, 11.0], "RPBE": [10.3, 11.0, 11.5], "range": [1.3, 1.1, 0.9], "range_without_RPBE": [0.7, 0.5, 0.4]}}, "backward": {"rev-vdW-DF2_zero_point_change_to_the_top_eV": 0.0, "rev-vdW-DF2_prefactor_over_the_top_at_300_°C_per_s": "2.0e+13", "log10_rate_constant_per_s": {"rev-vdW-DF2": [12.8, 13.0, 13.1], "r²SCAN+rVV10": [12.6, 12.8, 13.0], "optB88-vdW": [13.0, 13.1, 13.1], "RPBE": [12.8, 12.9, 13.1], "range": [0.4, 0.3, 0.1], "range_without_RPBE": [0.4, 0.3, 0.1]}}}, "in_rev-vdW-DF2": {"apart": {"Ti(CH3)Cl2*": "Ti to 4 Al and 1 Ti; C to 1 Al; Cl to 1 Al (×2)", "Ti(CH3)Cl*": "Ti to 4 Al and 1 Ti; C to 1 Al; Cl to 1 Al", "Cl*": "Cl to 2 Al"}, "along_the_path": {"before": {"eV_against_the_top_on_the_structures_mesh": -0.39, "parting_Ti1–Cl6_Å": 2.46, "bonded": "Ti to 4 Al and 1 Ti; C to 1 Al; Cl to 1 Al (×2)"}, "top": {"eV_against_the_top_on_the_structures_mesh": 0.0, "parting_Ti1–Cl6_Å": 3.49, "bonded": "Ti to 4 Al and 1 Ti; C to 1 Al; Cl to 2 Al; Cl to 1 Al"}, "after": {"eV_against_the_top_on_the_structures_mesh": 0.0, "parting_Ti1–Cl6_Å": 3.49, "bonded": "Ti to 4 Al and 1 Ti; C to 1 Al; Cl to 2 Al; Cl to 1 Al"}}, "at_the_top": {"bonds_to_the_slab_Å": {"Ti1–Ti(s)": [2.59], "Ti1–Al(s)": [2.69, 2.76, 2.89, 2.9], "C2–Al(s)": [2.2], "Cl6–Al(s)": [2.42, 2.52], "Cl7–Al(s)": [2.49]}, "own_bonds_Å": {"Ti1–C2": 2.18, "C2–H3": 1.12, "C2–H4": 1.11, "C2–H5": 1.1, "Ti1–Cl7": 2.37}, "bader_charge_e": -1.32, "bader_charges_e": {"Ti1": 0.97, "C2": -0.74, "H3": -0.01, "H4": 0.03, "H5": 0.04, "Cl6": -0.86, "Cl7": -0.76}, "work_function_eV": {"clean": 4.29, "with_it": 4.32}, "d_band_centre_of_the_bonded_atoms_when_clean_eV": 1.13, "moment_of_the_cell_μB": 0.44, "largest_move_of_a_slab_atom_Å": 0.14, "wavenumbers_cm-1": "10 63 67 103 120 140 160 182 197 239 280 343 406 549 598 1164 1361 1383 2797 2905 2971", "structure_Å": "Ti1 0.00 0.00 1.29; C2 1.50 -1.26 2.25; H3 1.58 -0.35 2.89; H4 0.73 -1.94 2.65; H5 2.47 -1.77 2.39; Cl6 -2.09 -2.68 2.07; Cl7 -1.56 1.31 2.50; Ti(s) -0.16 0.02 -1.30; Al(s) 2.00 -1.37 0.11; Al(s) -2.22 -1.37 0.04; Al(s) 1.99 1.44 0.02; Al(s) -2.23 1.43 0.10; Al(s) -2.14 -4.19 0.06"}}, "notes": ["Another path has a saddle in rev-vdW-DF2, at +0.38 eV from this top."], "doubts": ["Some of these results are doubtful; see the notes after them."], "notes_on_the_results": {"doubts": ["Ti(CH3)Cl2* has a moment, but r²SCAN+rVV10 would make the whole slab a magnet. So that method ran without spin, and its energy includes rev-vdW-DF2's change with spin, of -0.01 eV.", "Ti(CH3)Cl2* has a moment in RPBE that differs from rev-vdW-DF2's by over 2 μB, so that energy may include the slab's own magnetism.", "Ti(CH3)Cl* has a moment, but r²SCAN+rVV10 would make the whole slab a magnet. So that method ran without spin, and its energy includes rev-vdW-DF2's change with spin, of -0.01 eV.", "Ti(CH3)Cl* has a moment in RPBE that differs from rev-vdW-DF2's by over 2 μB, so that energy may include the slab's own magnetism.", "The top has a moment, but r²SCAN+rVV10 would make the whole slab a magnet. So that method ran without spin, and its energy includes rev-vdW-DF2's change with spin, of -0.02 eV.", "The top has a moment in RPBE that differs from rev-vdW-DF2's by over 2 μB, so that energy may include the slab's own magnetism."]}, "run_times": ["a search for a fragment's poses with the learned potential PET-MAD (91 atoms): 501 s on 16 vCPUs (AMD EPYC).", "a search for a step's saddles with the learned potential PET-MAD (91 atoms): 1,032 s on 16 vCPUs (AMD EPYC).", "rev-vdW-DF2 search for a saddle and its ends in our DFT code, with the learned potential PET-MAD choosing the steps (91 atoms): 2,319 s on 16 vCPUs (AMD EPYC).", "rev-vdW-DF2 relaxation of a slab in our DFT code (84 atoms): 24 s on 16 vCPUs (AMD EPYC).", "rev-vdW-DF2 single point on a slab in our DFT code, with a search for lower electronic states, 4 runs (84 to 91 atoms): 22 to 589 s each on 16 vCPUs (AMD EPYC, Intel Xeon).", "r²SCAN+rVV10 single point on a slab in our DFT code, with a search for lower electronic states, 2 runs (84 to 91 atoms): 85 to 149 s each on 16 vCPUs (AMD EPYC).", "optB88-vdW single point on a slab in our DFT code, with a search for lower electronic states, 2 runs (84 to 91 atoms): 35 to 708 s each on 16 vCPUs (AMD EPYC, Intel Xeon).", "RPBE single point on a slab in our DFT code, with a search for lower electronic states, 2 runs (84 to 91 atoms): 26 to 406 s each on 16 vCPUs (AMD EPYC).", "searches for saddles and their ends with a learned potential, and not DFT (91 atoms): 16 s on one shared H100.", "rev-vdW-DF2 force constants of an adsorbate by finite differences in our DFT code, 2 runs (91 atoms): 456 to 1,671 s each on 16 vCPUs (AMD EPYC, Intel Xeon)."]}